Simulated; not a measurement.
{"formula": "InGaTe3", "space_group": "Cc", "property": "refractive index and optical absorption", "method": {"name": "r²SCAN+rVV10 by independent particles, moved to HSE06's gap, without excitons, local fields, phonons or spin–orbit coupling", "program": "dft", "known_error": "In our tests on 54 crystals with direct gaps over 1.2 eV, it missed the refractive index measured below the gap by 3% on average, while Abbe numbers were about a quarter too high, and absorption near the edge was often only half the measured."}, "notes": ["If p, d or f levels of Te form a band edge, spin–orbit coupling mixes them, which can shrink the spread between polarisations.", "The onsets share the error of HSE06's gap. In our tests on 150 semiconductors to which it gave 1 to 4 eV, HSE06 missed the measured gap by 0.3 eV on average, and was up to about 1 eV too narrow in ionic ones.", "The remaining notes are on the crystal's structure and ground state.", "Without spin–orbit coupling, a narrow gap in r²SCAN+rVV10 of a compound of Sb, Te, Hg or Tl can be too wide as well as too narrow.", "With spin–orbit coupling a gap in r²SCAN+rVV10 is usually too narrow, so it needn't be nearer the real one than the gap without."], "caution": "Some of these results are doubtful; see the notes after them.", "structure": {"cell": {"a": 7.439, "b": 12.891, "c": 7.454, "beta": 110.14}, "sites": [["In", "4a", 0, 0.0895, 0], ["Ga", "4a", 0.0264, 0.2515, 0.5003], ["Te", "4a", 0.1097, 0.4162, 0.3521], ["Te", "4a", 0.1444, 0.2715, 0.8813], ["Te", "4a", 0.18, 0.085, 0.4014]], "relaxed_in": "r²SCAN+rVV10", "starting_structure": "a calculated one, made by putting other elements into a structure from the Materials Project or the Crystallography Open Database and relaxing it with the learned potential PET-OMat"}, "values": {"refractive_index_at_long_wavelengths": 3.07, "electronic_permittivity": 9.45, "refractive_index_at_589_nm": 3.81, "refractive_index_at_589_nm_by_polarisation": {"at 34° from c": 3.7, "along b": 3.67, "at 54° from a": 4.04}, "birefringence_at_long_wavelengths": 0.125, "birefringence_at_589_nm": 0.369, "abbe_number": null, "onset_of_direct_absorption_at_1_per_μm_eV": 1.63, "onset_above_band_gap_eV": 0.26, "onset_of_direct_absorption_at_10_per_μm_eV": 2.09, "direct_absorption_at_589_nm_per_μm": 10, "efficiency_of_an_ideal_solar_cell_0.5_μm_thick_by_direct_absorption_percent": 26.2}, "ground_state": {"method": "r²SCAN+rVV10", "program": "dft", "energy_above_hull_meV_per_atom": 3, "magnetic_order": "none"}, "notes_on_the_results": {"notes": ["Every transition is moved up by 0.36 eV, which makes the least direct gap 1.43 eV, as in HSE06. The band gap in HSE06 is 1.37 eV, and without phonons nothing is absorbed between the two.", "The transition across r²SCAN+rVV10's least direct gap, at Γ, is allowed: its Kane energy 2|p|²/m is 2.46 eV, as a mean over polarisations.", "Some polarisation reaches 1 per μm at 1.47 eV, and at 1.82 eV all of them do, a spread of 0.35 eV. The first polarisation lies at 9° from c and the last at 10° from a, 88° apart.", "Up to 8 eV, the mean ε₂, smoothed, has a peak of 13 at 4.4 eV.", "Light of 589 nm lies above the direct gap, so the index there is the real part of a complex one, which we haven't tested and which can change fast with the wavelength. The mean index rises by 0.0274 from 656 to 486 nm, for an Abbe number of 102.7, which doesn't count, since the crystal absorbs at or near those wavelengths.", "Sunlight (AM1.5G) offers 34.0 mA/cm² above the band gap of 1.37 eV, of which a film 500 nm thick on a mirror, with no reflection at its front, absorbs 26.7 by direct transitions. With only the radiative loss of a perfect absorber with that gap, a film's efficiency would be 26.2%.", "Spin–orbit coupling, which is left out, narrows the least direct gap by 0.21 eV, and may move the onsets by as much."]}, "run_times": {"this_property": ["HSE06 single point with band energies (10 atoms, 60 k-points, bands at 5 k-points): 1.8 min on 16 vCPUs (Intel Xeon).", "r²SCAN+rVV10 single point with independent-particle optics, 2 runs (10 atoms, 60 k-points): 51 s (1 k-point for the optics, 17 empty bands) and 14 min (58 empty bands) on 4 vCPUs (AMD EPYC).", "Together these used 89 vCPU-minutes."]}}